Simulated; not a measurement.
{"formula": "InMoSbO6", "space_group": "P4_2nm", "property": "Bader charges", "method": {"name": "r²SCAN, with Bader's analysis of the density", "program": "our DFT code", "known_error": "In our tests on over 100 crystals, our DFT code's and VASP's mean charges of an element differed by 0.01 e in the median, and by about 0.3 e at most, in perchlorates, where our DFT code's match a calculation with all the electrons."}, "notes": ["A Bader charge is not an oxidation state: in a salt it's usually smaller, and in an alloy it also counts how the atoms share the space.", "Our own script averages the atoms' charges, and gives any maximum of the density on a bond between two like atoms of a non-metal or metalloid to those atoms.", "The values leave out spin–orbit coupling.", "The remaining notes are on the crystal's structure and ground state.", "r²SCAN can choose the wrong magnetic order, or give one to a crystal that really has none."], "caution": "The crystal's structure or ground state is in some doubt; see the notes after the results.", "values": {"mean_charges_e": {"In": 2.04, "Mo": 2.37, "Sb": 3.04, "O": -1.24}, "mean_basin_volumes_Å3": {"In": 11.3, "Mo": 10.7, "Sb": 9.3, "O": 12.8}}, "structure": {"cell": {"a": 4.741, "c": 9.609}, "sites": [["In", "2a", 0, 0, 0], ["Mo", "2a", 0, 0, 0.3323], ["Sb", "2a", 0, 0, 0.6665], ["O", "4c", 0.1843, 0.1843, 0.5017], ["O", "4c", 0.2004, 0.2004, 0.8227], ["O", "4c", 0.2033, 0.2033, 0.1733]], "relaxed_in": "r²SCAN", "starting_structure": "a calculated one from the Alexandria database"}, "ground_state": {"method": "r²SCAN", "program": "our DFT code", "energy_above_hull_meV_per_atom": 65, "magnetic_order": "antiferromagnetic"}, "notes_on_the_results": {"notes": ["The remaining notes are on the crystal's structure and ground state.", "In its magnetic order, a distortion strains the crystal by up to 0.6% and shifts atoms by up to 0.03 Å, which is averaged out in the structure that is given.", "Without a U, the gap in r²SCAN of a compound with moments on an open d shell can be several times too narrow."]}, "run_times": {"this_property": ["Our DFT code, r²SCAN single point with Bader charges (36 atoms, 90 k-points, spin-polarised): 2.1 min on 16 vCPUs (AMD EPYC)."]}}